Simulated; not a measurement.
{"formula": "GdSbI6", "space_group": "C2", "property": "magnetic ground state among collinear orders", "method": {"name": "r²SCAN+rVV10", "program": "dft", "known_error": "On compounds whose moments are Gd's in our tests, it told rightly whether a magnet has a net moment or is an antiferromagnet in 74 of 88, and gave a net moment to 14 of the 68 antiferromagnets. Its competing phases and elements may have used any of our builds. Put on one zero, their energies agreed within 0.13 meV per atom in nine of ten, but about one magnetic run in fifty ended in another state."}, "notes": ["The moments are spins alone, and a site's is that within a sphere whose radius is about 0.4 of its atom's shortest bond.", "The values with spin–orbit coupling rest on a further run, with no atom moved and the spins started along c. All the others leave it out.", "The gap of a halide in r²SCAN+rVV10 is typically 25 to 35% too narrow, by our tests.", "With spin–orbit coupling a gap in r²SCAN+rVV10 is usually too narrow, so it needn't be nearer the real one than the gap without."], "caution": "Some of these results are doubtful; see the notes after them.", "structure": {"cell": {"a": 7.519, "b": 13.012, "c": 7.381, "beta": 109.67}, "sites": [["Gd", "2a", 0, 0, 0], ["Sb", "2a", 0, 0.6667, 0], ["I", "4c", 0.2426, 0.8324, 0.2557], ["I", "4c", 0.246, 0.6648, 0.7494], ["I", "4c", 0.2499, 0.0036, 0.7484]], "relaxed_in": "r²SCAN+rVV10", "starting_structure": "a calculated one from the Open Quantum Materials Database"}, "values": {"magnetic_order": "ferromagnetic", "kind_of_order_is_decided_in_this_method": false, "net_moment_μB_per_formula_unit": 7.0, "magnetisation_T": 0.24, "site_moments_μB": {"Gd": 7.01}, "with_spin_orbit": {"sizes_of_spin_moments_μB": {"Gd": 6.98}, "net_spin_moment_μB_per_formula_unit": 6.97}, "without_it_on_the_same_k_points": {"sizes_of_spin_moments_μB": {"Gd": 7.01}, "net_spin_moment_μB_per_formula_unit": 7.0}, "list_of_orders": [{"order": "spins opposed in none of the Gd–Gd pairs at 7.38 Å and half at 7.51 Å", "energy_meV_per_magnetic_atom": -0.1}, {"order": "spins opposed in all of the Gd–Gd pairs at 7.38 Å and all at 7.51 Å", "energy_meV_per_magnetic_atom": -0.1}, {"order": "spins opposed in all of the Gd–Gd pairs at 7.38 Å and half at 7.51 Å", "energy_meV_per_magnetic_atom": -0.1}, {"order": "spins opposed in none of the Gd–Gd pairs at 7.38 Å and all at 7.51 Å", "energy_meV_per_magnetic_atom": -0.1}, {"order": "parallel spins", "energy_meV_per_magnetic_atom": 0}]}, "ground_state": {"method": "r²SCAN+rVV10", "program": "dft", "energy_above_hull_meV_per_atom": 4}, "notes_on_the_results": {"notes": ["By their coarse meshes of k-points, the list's energies can be several meV off.", "The magnetic order is undecided, since the lowest states are too close to rank with confidence. One of them has opposed spins and no net moment, and the values are for another. The spins lie 7.4 Å or more apart and hardly couple, so they would be paramagnetic at all but the lowest temperatures.", "No state is clearly lower than this one, of those found from six collinear starts. The list's distances and energies, per Gd, are from rougher runs with fewer k-points, on the structure relaxed from parallel spins. With the full k-points, and relaxed only where that promised a gain, the best other state lies 0.1 meV per Gd lower. That is so slight that parallel spins are shown by convention. The list leaves out further states, from −0.1 up."]}}